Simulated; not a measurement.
{"formula": "CsZn2(BO3)F2", "space_group": "R32", "property": "relaxed structure and formation energy", "method": {"name": "r²SCAN", "program": "dft", "known_error": "On oxides and halides in our tests, it missed measured formation enthalpies by 0.07 eV per atom and volumes by 1% on average. Its competing phases and elements may have used any of our builds. Put on one zero, their energies agreed within 0.13 meV per atom in nine of ten, but about one magnetic run in fifty ended in another state."}, "notes": ["The hull is built from a list of measured and predicted phases of these elements, in the same method. Most of those were relaxed by a learned potential and then loosely by DFT, which in a few left the potential's cell as it was.", "The formation energy is relative to bcc Cs, hcp Zn, α-rhombohedral B, O₂ molecules and F₂ molecules.", "Our list of phases has no other structure of this formula, so none was compared.", "The gap in r²SCAN is typically 20 to 30% too narrow, by our tests."], "structure": {"cell": {"a": 4.964, "c": 22.202}, "sites": [["Cs", "3a", 0, 0, 0], ["Zn", "6c", 0, 0, 0.199], ["B", "3b", 0, 0, 0.5], ["O", "9e", 0.2765, 0, 0.5], ["F", "6c", 0, 0, 0.2834]], "relaxed_in": "r²SCAN", "before_relaxation": {"source": "a calculated one from the Open Quantum Materials Database", "space_group": "R32", "cell": {"a": 4.971, "c": 20.444}, "sites": [["Cs", "3a", 0, 0, 0], ["Zn", "6c", 0, 0, 0.2024], ["B", "3b", 0, 0, 0.5], ["O", "9e", 0.2765, 0, 0.5], ["F", "6c", 0, 0, 0.2947]]}}, "values": {"formation_energy_eV_per_atom": -2.377, "energy_above_hull_meV_per_atom": 14, "cohesive_energy_eV_per_atom": 4.61, "band_gap_eV": 4.1, "gap_is_direct": false, "least_direct_gap_eV": 4.55, "density_g_per_cm3": 3.79, "volume_Å3_per_atom": 17.55, "magnetic_order": "none", "dimensions_of_bonding": 3, "is_polar": false, "nearest_neighbours_Å": {"B–O": 1.37, "Zn–F": 1.87, "Cs–F": 3.07}, "neighbours": {"Cs": "6 F at 3.07 Å", "Zn": "1 F at 1.87 Å and 3 O at 1.95 Å [ZnFO₃ tetrahedron]", "B": "3 O at 1.37 Å", "O": "1 B at 1.37 Å and 2 Zn at 1.95 Å", "F": "1 Zn at 1.87 Å and 3 Cs at 3.07 Å"}, "shortest_distances_of_other_pairs_Å": {"Zn–Zn": 3.21}, "lowest_mixture_of_other_formulas": [{"formula": "Cs7Zn4F15", "space_group": "P2_1/c", "share_of_atoms": 0.385, "formation_energy_eV_per_atom": -2.836, "structure_is_by_analogy": true}, {"formula": "Zn4B6O13", "space_group": "I-43m", "share_of_atoms": 0.341, "formation_energy_eV_per_atom": -2.308, "structure_is_from": "the Materials Project"}, {"formula": "ZnO", "space_group": "P6_3mc", "share_of_atoms": 0.207, "formation_energy_eV_per_atom": -1.636, "structure_is_from": "the Materials Project"}, {"formula": "CsB3O5", "space_group": "P2_12_12_1", "share_of_atoms": 0.067, "formation_energy_eV_per_atom": -2.592, "structure_is_from": "the Materials Project"}], "energy_above_that_mixture_meV_per_atom": 14}, "notes_on_the_results": {"notes": ["DFT reaches this structure both by itself and after a learned potential has taken the relaxation's first steps. No distortion of lower symmetry was looked for, except any that an order of spins or orbitals brings, so the crystal may be unstable against one.", "Through its 3 O and 1 F, Zn shares corners with 3 Zn (Zn–O–Zn 111°) and 3 B. Through its 3 O, B shares corners with 6 Zn. That count leaves out Cs.", "The relaxed crystal is itself among the listed phases, one from our own calculations.", "No moments survive from a start with parallel spins.", "The band gap is indirect, from a point near k = (0.33, 0.33, 0) to Γ. The least direct gap lies at Γ. Here k is in the reciprocal axes of the conventional cell."]}, "run_times": {"relaxation_and_ground_state": ["The learned potential PET-MAD, first guess at the structure, which DFT may not use (9 atoms): 16 s on 4 vCPUs (AMD EPYC).", "r²SCAN single point, 3 runs (9 atoms): from 13 s (64 k-points, spin-polarised) to 18 s (256 k-points) on 4 vCPUs (Intel Xeon), summing to 48 s.", "r²SCAN relaxation, 3 runs (9 atoms): from 8 s (49 k-points, 2 steps) to 15 s (64 k-points, 5 steps) on 4 vCPUs (Intel Xeon), summing to 35 s.", "r²SCAN single point with band energies, 2 runs (9 atoms, 64 k-points): 10 s (bands at 14 k-points) and 17 s (bands at 57 k-points) on 4 vCPUs (Intel Xeon).", "Together these used 8.4 vCPU-minutes."]}}